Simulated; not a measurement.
{"formula": "Sc2ZnSb", "space_group": "Amm2", "property": "relaxed structure and formation energy", "method": {"name": "r²SCAN", "program": "dft", "known_error": "On compounds other than oxides and halides in our tests, it missed measured formation enthalpies by 0.06 eV per atom and volumes by 1.6% on average. Its competing phases and elements may have used any of our builds. Put on one zero, their energies agreed within 0.13 meV per atom in nine of ten, but about one magnetic run in fifty ended in another state."}, "notes": ["A learned potential took the relaxation's first steps, and DFT finished it. No distortion of lower symmetry was looked for, except any that an order of spins or orbitals brings, so the crystal may be unstable against one.", "The values with spin–orbit coupling rest on a further run, with no atom moved. All the others leave it out.", "The hull is built from a list of measured and predicted phases of these elements, in the same method. Most of those were relaxed by a learned potential and then loosely by DFT, which in a few left the potential's cell as it was.", "In our tests the cohesive energies of 22 transition metals missed by 0.4 eV per atom on average, and a compound carries its elements' errors in proportion.", "The states at the Fermi level are averaged over about 0.1 eV.", "A label such as Sc1 counts that element's sites, in the structure's order.", "The formation energy is relative to hcp Sc (ferromagnetic in r²SCAN, unlike the real metal; the moments lower that metal by about 40 meV per Sc atom), hcp Zn and rhombohedral Sb.", "Our list of phases has no other structure of this formula, so none was compared."], "values": {"formation_energy_eV_per_atom": -0.693, "energy_above_hull_meV_per_atom": 86, "cohesive_energy_eV_per_atom": 3.71, "band_gap_eV": 0.0, "states_at_fermi_level_per_eV_per_atom": 0.67, "unenhanced_sommerfeld_coefficient_mJ_per_K2_per_mol_of_atoms": 1.58, "density_g_per_cm3": 5.35, "volume_Å3_per_atom": 21.5, "magnetic_order": "none", "formation_energy_with_spin_orbit_eV_per_atom": -0.693, "band_gap_with_spin_orbit_eV": 0.0, "states_at_fermi_level_with_spin_orbit_per_eV_per_atom": 0.67, "dimensions_of_bonding": 3, "is_polar": true, "nearest_neighbours_Å": {"Zn–Sb": 2.74, "Sc–Zn": 2.75}, "neighbours": {"Sc1": "3 Zn (1 at 2.75 and 2 at 3.26 Å), 4 Sb at 2.93 Å and 6 Sc (2 at 3.60 and 4 at 3.66 Å)", "Sc2": "4 Zn at 2.89 Å, 3 Sb (1 at 2.96 and 2 at 3.09 Å) and 6 Sc (2 at 3.60 and 4 at 3.66 Å)", "Zn": "2 Sb at 2.74 Å and 7 Sc (1 at 2.75, 4 at 2.89 and 2 at 3.26 Å)", "Sb": "2 Zn at 2.74 Å and 7 Sc (4 at 2.93, 1 at 2.96 and 2 at 3.09 Å)"}, "shortest_distances_of_other_pairs_Å": {"Zn–Zn": 3.99, "Sb–Sb": 3.99}, "lowest_mixture_of_other_formulas": [{"formula": "Sc5Sb3", "space_group": "Pnma", "share_of_atoms": 0.5, "formation_energy_eV_per_atom": -0.973, "structure_is_from": "the Materials Project"}, {"formula": "ScZn2", "space_group": "P6/mmm", "share_of_atoms": 0.375, "formation_energy_eV_per_atom": -0.407, "structure_is_by_analogy": true}, {"formula": "ScSb", "space_group": "Fm-3m", "share_of_atoms": 0.125, "formation_energy_eV_per_atom": -1.121, "structure_is_from": "the Materials Project"}], "energy_above_that_mixture_meV_per_atom": 86}, "structure": {"cell": {"a": 3.99, "b": 4.073, "c": 10.583}, "sites": [["Sc", "2a", 0, 0, 0], ["Sc", "2b", 0.5, 0, 0.2834], ["Zn", "2a", 0, 0, 0.7406], ["Sb", "2b", 0.5, 0, 0.5632]], "relaxed_in": "r²SCAN", "before_relaxation": {"source": "a calculated one from the Alexandria database", "space_group": "Amm2", "cell": {"a": 4.01, "b": 4.084, "c": 10.634}, "sites": [["Sc", "2a", 0, 0, 0], ["Sc", "2b", 0.5, 0, 0.2823], ["Zn", "2a", 0, 0, 0.7408], ["Sb", "2b", 0.5, 0, 0.5613]]}}, "notes_on_the_results": {"notes": ["No lower state came from starting with parallel or opposed spins."]}, "run_times": {"relaxation_and_ground_state": ["The learned potential PET-MAD, first guess at the structure, which DFT may not use (4 atoms): 12 s on 4 vCPUs (Intel Xeon).", "r²SCAN single point, 10 runs: from 7 s (4 atoms, 120 k-points, spin-polarised) to 32 s (8 atoms, 210 k-points, spin-polarised, light settings) on 4 vCPUs, summing to 2.9 min.", "r²SCAN single point, 2 runs (8 atoms, spin-polarised, light settings): 8 s (240 k-points) and 10 s (200 k-points) on 16 vCPUs (AMD EPYC).", "r²SCAN relaxation (4 atoms, 480 k-points, 5 steps): 22 s on 4 vCPUs (Intel Xeon).", "r²SCAN relaxation (4 atoms, 2,600 k-points, 5 steps): 20 s on 16 vCPUs (AMD EPYC).", "r²SCAN single point with band energies (4 atoms, 512 k-points, bands at 401 k-points): 13 s on 4 vCPUs (AMD EPYC).", "r²SCAN single point with density of states (4 atoms, 2,025 k-points): 34 s on 4 vCPUs (Intel Xeon).", "r²SCAN+SOC single point with density of states (4 atoms, 2,025 k-points): 50 s on 16 vCPUs (Intel Xeon).", "Together these used 40 vCPU-minutes."]}}